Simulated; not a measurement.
{"formula": "C6H10FNO4", "space_group": "P-1", "property": "band gap", "method": {"name": "HSE06, without phonons or spin–orbit coupling, but for the values that name the coupling", "program": "dft", "known_error": "In our tests on crystals of molecules or rare-gas atoms, HSE06's gap was 2 to 4.6 eV narrower than our G₀W₀'s and 3.8 narrower than one measured band gap, though 0.3 above one edge of absorption."}, "notes": ["HSE06's band edges were sought on its k-mesh, at points where the ground state's bands lie at or near their edges, and where its own levels pointed to a narrower gap. So a place that symmetry doesn't fix is usually taken from those bands, and is only rough.", "Coordinates of k are in the reciprocal axes of the conventional cell."], "structure": {"cell": {"a": 6.412, "b": 6.501, "c": 9.544, "alpha": 99.09, "beta": 100.34, "gamma": 100.61}, "sites": [["C", "2i", 0.069, 0.0469, 0.2753], ["C", "2i", 0.19, 0.6254, 0.8877], ["C", "2i", 0.2685, 0.7945, 0.334], ["C", "2i", 0.3012, 0.1334, 0.2598], ["C", "2i", 0.4072, 0.9421, 0.259], ["C", "2i", 0.4101, 0.8247, 0.1083], ["H", "2i", 0.0382, 0.2273, 0.6253], ["H", "2i", 0.0113, 0.1628, 0.3454], ["H", "2i", 0.0462, 0.0031, 0.8293], ["H", "2i", 0.0171, 0.5788, 0.8404], ["H", "2i", 0.2456, 0.5003, 0.5146], ["H", "2i", 0.2737, 0.7256, 0.825], ["H", "2i", 0.2596, 0.4858, 0.8948], ["H", "2i", 0.3079, 0.2052, 0.1647], ["H", "2i", 0.3903, 0.3894, 0.611], ["H", "2i", 0.3898, 0.2509, 0.3566], ["O", "2i", 0.2083, 0.7453, 0.0328], ["O", "2i", 0.2452, 0.419, 0.5922], ["O", "2i", 0.325, 0.6382, 0.3761], ["O", "2i", 0.4266, 0.1928, 0.9343], ["N", "2i", 0.0877, 0.8616, 0.3412], ["F", "2i", 0.3806, 0.0036, 0.6616]], "relaxed_in": "r²SCAN+rVV10", "starting_structure": "a measured one from the Crystallography Open Database"}, "values": {"band_gap_eV": 6.16, "gap_type": "indirect, but nearly direct", "valence_top_at": "near k = (0, 0.33, −0.5)", "conduction_bottom_at": "zone-boundary point k = (0, 0, 0.5)", "least_direct_gap_eV": 6.18, "least_direct_gap_at": "zone-boundary point k = (0, 0, 0.5)", "band_gap_with_spin_orbit_eV": 6.16}, "ground_state": {"method": "r²SCAN+rVV10", "program": "dft", "energy_above_hull_meV_per_atom": 204, "band_gap_eV": 5.01, "magnetic_order": "none"}, "notes_on_the_results": {"notes": ["Spin–orbit coupling doesn't change the gap in r²SCAN on this structure, and so is taken not to change HSE06's.", "The remaining notes are on the crystal's structure and ground state.", "Its volume ends 6% smaller than in the measured structure from which it began. The calculation leaves out thermal and zero-point expansion."]}, "run_times": {"this_property": ["HSE06 single point with band energies (44 atoms, 18 k-points, bands at 7 k-points): 24 s on 16 vCPUs (AMD EPYC).", "r²SCAN single point, 2 runs (44 atoms): 7 s (30 k-points) and 17 s (120 k-points) on 16 vCPUs (AMD EPYC).", "r²SCAN single point with band energies, 2 runs (44 atoms, 30 k-points): 11 s (bands at 30 k-points) and 16 s (bands at 114 k-points) on 16 vCPUs (AMD EPYC).", "r²SCAN+SOC single point with band energies (44 atoms, 30 k-points, with a search for the band edges over many further k-points): 26 s on 16 vCPUs (AMD EPYC).", "Together these used 27 vCPU-minutes.", "Of these, the runs added for a study of the band edges with spin–orbit coupling (methods run: r²SCAN, r²SCAN+SOC) used 21 vCPU-minutes.", "A calculation may also rest on runs that weren't added for it."]}}